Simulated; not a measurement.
{"formula": "TiNiAl2", "space_group": "P4/mmm", "property": "plasma frequency and Fermi velocity", "method": {"name": "r²SCAN", "program": "The DFT code and BoltzTraP2 26.3.1", "known_error": "In our tests on 28 metals, its plasma frequencies missed the measured ones by 13% in the median and were mostly too high, most of all in the magnets Fe and FeSn, at 1.7 and 2.6 times the measured."}, "notes": ["BoltzTraP2 interpolated the bands from 840 irreducible k-points. The sums over the Fermi surface are at 300 K, without spin–orbit coupling. The plasma frequency is Drude's, unscreened. All electrons are taken to have one mean free path λ, which isn't calculated. Correlations that make electrons heavier are left out."], "values": {"plasma_frequency_eV": 4.34, "rms_fermi_velocity_1e5_m_per_s": 4.77, "resistivity_times_mean_free_path_1e-16_ohm_m2": 13.2, "lowest_plasma_frequency_eV": 4.2, "highest_plasma_frequency_eV": 4.61, "resistivity_times_mean_free_path_along_best_axis_1e-16_ohm_m2": 13.0, "resistivity_times_mean_free_path_along_worst_axis_1e-16_ohm_m2": 13.7}, "structure": {"cell": {"a": 2.842, "c": 6.854}, "sites": [["Ti", "1a", 0, 0, 0], ["Ni", "1b", 0, 0, 0.5], ["Al", "2h", 0.5, 0.5, 0.2887]], "relaxed_in": "r²SCAN", "starting_structure": "a calculated one from the Alexandria database"}, "ground_state": {"method": "r²SCAN", "program": "dft", "energy_above_hull_meV_per_atom": 14, "magnetic_order": "none"}, "notes_on_the_results": {"notes": ["The plasma frequency is 4.20 eV in the ab plane and 4.61 along c, with a root mean square of 4.34. On their own k-mesh, these sums have 0.44 states per eV and atom at the Fermi level.", "The resistivity times λ is 13.0 × 10⁻¹⁶ Ω m² in the ab plane and 13.7 along c, with a harmonic mean of 13.2."]}, "run_times": {"this_property": ["r²SCAN single point with band energies, 5 runs (4 atoms, 768 k-points): from 7 s (bands at 135 k-points) to 12 s (bands at 840 k-points) on 4 vCPUs (AMD EPYC), summing to 48 s.", "BoltzTraP2, band interpolation and Boltzmann transport, 3 runs (4 atoms, 3 bands): from 4 s (324 irreducible k-points) to 7 s (840 irreducible k-points) on 4 vCPUs (AMD EPYC), summing to 16 s.", "Together these used 4.3 vCPU-minutes."]}}